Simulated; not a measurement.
{"formula": "Ac2BiNiO6", "space_group": "C2/m", "property": "plasma frequency and Fermi velocity", "method": {"name": "r²SCAN+U (U = 2.4 eV on Ni)", "program": "The DFT code and BoltzTraP2 26.3.1", "known_error": "In our tests on 28 metals, its plasma frequencies missed the measured ones by 13% in the median and were mostly too high, most of all in the magnets Fe and FeSn, at 1.7 and 2.6 times the measured."}, "notes": ["BoltzTraP2 interpolated the bands from 1078 irreducible k-points. The sums over the Fermi surface are at 300 K, without spin–orbit coupling. The plasma frequency is Drude's, unscreened. All electrons are taken to have one mean free path λ, which isn't calculated. Correlations that make electrons heavier are left out.", "These figures depend on the U, and this method can leave a real Mott insulator metallic.", "These are the figures of the magnetic order that is given, and can change much with that order.", "The remaining notes are on the crystal's structure and ground state.", "r²SCAN+U can choose the wrong magnetic order, or give one to a crystal that really has none."], "caution": "Some of these results are doubtful; see the notes after them.", "structure": {"cell": {"a": 10.151, "b": 5.83, "c": 5.947, "beta": 124.4}, "sites": [["Bi", "2a", 0, 0, 0], ["Ni", "2d", 0, 0.5, 0.5], ["Ac", "4i", 0.246, 0, 0.7311], ["O", "4i", 0.2585, 0, 0.163], ["O", "8j", 0.0561, 0.2576, 0.3169]], "relaxed_in": "r²SCAN+U (U = 2.4 eV on Ni)", "starting_structure": "a calculated one from the Alexandria database"}, "values": {"plasma_frequency_eV": 1.11, "rms_fermi_velocity_1e5_m_per_s": 2.25, "resistivity_times_mean_free_path_1e-16_ohm_m2": 107, "lowest_plasma_frequency_eV": 0.99, "highest_plasma_frequency_eV": 1.21, "resistivity_times_mean_free_path_along_best_axis_1e-16_ohm_m2": 94.1, "resistivity_times_mean_free_path_along_worst_axis_1e-16_ohm_m2": 128, "spin_polarisation_of_current_percent": 39}, "ground_state": {"method": "r²SCAN+U", "program": "dft", "energy_above_hull_meV_per_atom": 93, "magnetic_order": "ferromagnetic"}, "notes_on_the_results": {"notes": ["The plasma frequency is 1.21 eV along b, 1.12 at 16° from the normal to the ab plane and 0.99 at 16° from a, with a root mean square of 1.11.", "The resistivity times λ is 94.1 × 10⁻¹⁶ Ω m² along b, 105 at 15° from the normal to the ab plane and 128 at 15° from a, with a harmonic mean of 107.", "The mean plasma frequency is 0.93 eV for the majority spin and 0.62 eV for the minority spin, which add in squares. In these sums the two spins have 0.02 and 0.11 states per eV and atom, with root-mean-square velocities of 4.39 and 1.38 × 10⁵ m/s. With one relaxation time, the current's spin polarisation is 39%, in favour of the majority spin.", "In this method it has few carriers, whose number rests on a slight overlap of the bands, so these figures are only rough.", "The remaining notes are on the crystal's structure and ground state.", "The crystal comes out as a metal with its U, which suits insulators: a U favours moments, and an order of charges or orbitals that would open a gap can be missed."]}, "run_times": {"this_property": ["r²SCAN+U single point with band energies, 6 runs (10 atoms, 1,024 k-points, spin-polarised): from 62 s to 3.6 min (both of those: bands at 539 k-points) on 16 vCPUs, summing to 13 min.", "BoltzTraP2, band interpolation and Boltzmann transport, 3 runs (10 atoms, 2 bands): from 2 s (150 irreducible k-points) to 5 s (1,078 irreducible k-points) on 4 vCPUs (Intel Xeon), summing to 10 s.", "Together these used 3.5 vCPU-hours."]}}